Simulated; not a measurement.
{"formula": "CaAg2ZrF8", "space_group": "Pmmm", "property": "effective masses", "method": {"name": "r²SCAN without spin–orbit coupling or phonons, as the bare bands' conductivity masses, averaged over each edge's carriers at 300 K", "program": "The DFT code and BoltzTraP2 26.3.1", "known_error": "We have no test on bands as narrow as its holes', whose masses depend strongly on the functional, and whose real carriers often hop as small polarons, while in our tests the electrons' masses of 12 semiconductors were 8% off HSE06's."}, "notes": ["A carrier's mass is the harmonic mean over directions.", "The distance to the next band is the least at one k-point, among the states within 0.1 eV of the edge.", "Values are capped at 50 mₑ. A heavier mass is only rough, and the interpolation's noise can make it far too light.", "Coordinates of k are in the reciprocal axes of the conventional cell.", "The remaining notes are on the crystal's structure and ground state.", "r²SCAN puts Cu's and Ag's filled d levels too high, so such a compound's gap is typically 1 to 2 eV too narrow, and can close."], "values": {"electron_mass_mₑ": 0.68, "electron_masses_by_direction_mₑ": {"along b": 0.58, "along c": 0.74, "along a": 0.76}, "electron_density_of_states_mass_mₑ": 0.67, "effective_density_of_conduction_states_at_300_K_per_cm3": 1.4e+19, "conduction_bottom_at": "Γ", "distance_to_the_next_conduction_band_eV": 0.65, "hole_mass_mₑ": 13, "hole_masses_by_direction_mₑ": {"along b": 5.4, "along a": 38, "along c": "over 50"}, "hole_density_of_states_mass_mₑ": 14, "effective_density_of_valence_states_at_300_K_per_cm3": 1.4e+21, "valence_top_at": "zone-boundary point k = (0.5, 0, 0.5)", "distance_to_the_next_valence_band_eV": 0.01}, "structure": {"cell": {"a": 3.732, "b": 5.867, "c": 7.608}, "sites": [["Ag", "2q", 0, 0, 0.235], ["Ca", "1f", 0.5, 0.5, 0], ["Zr", "1h", 0.5, 0.5, 0.5], ["F", "2m", 0, 0.2729, 0], ["F", "2n", 0, 0.3023, 0.5], ["F", "4v", 0.5, 0.2889, 0.2815]], "relaxed_in": "r²SCAN", "starting_structure": "a calculated one from the Alexandria database"}, "ground_state": {"method": "r²SCAN", "program": "dft", "energy_above_hull_meV_per_atom": 61, "magnetic_order": "none"}, "notes_on_the_results": {"notes": ["Holes, whose edge lies at the zone-boundary point k = (0.5, 0, 0.5): 5.42 mₑ along b, 38.3 along a and 85 along c, with a harmonic mean of 13.5. Their density-of-states mass, with all bands and valleys, is 14.3 mₑ. At the edge's own wavevector, the next band lies 0.15 eV lower. Among the states within 0.1 eV of the edge, that vertical distance falls to about 0.01 eV."]}, "run_times": {"this_property": ["r²SCAN single point with band energies, 2 runs (12 atoms, 48 k-points): 17 s (bands at 92 k-points) and 18 s (bands at 69 k-points) on 4 vCPUs (AMD EPYC).", "r²SCAN single point with band energies, 3 runs (12 atoms, 48 k-points): from 8 s to 11 s (both of those: bands at 320 k-points) on 16 vCPUs (AMD EPYC), summing to 28 s.", "BoltzTraP2, band interpolation and Boltzmann transport (12 atoms, 7 bands, 335 irreducible k-points): 6 s on 4 vCPUs (AMD EPYC).", "Together these used 10 vCPU-minutes."]}}